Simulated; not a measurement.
{"formula": "ScGa2", "space_group": "Cmmm", "property": "surface energy and work function", "of": {"face": "(0 0 1)", "termination": "half a plane of Ga, with Sc2Ga at 2.06 Å beneath it as cut"}, "method": {"name": "r²SCAN on a slab", "program": "dft", "known_error": "In our r²SCAN tests, work functions were 0.2 eV too low on average and up to 0.7 (37 faces of 16 crystals), and five elements' mean surface energies within 21% of measurement; compounds' are untested."}, "notes": ["The surface stress is rough: in our test on one face of a metal, it went from 0.8 to 1.9 N/m with the mesh and the thickness.", "The cut leaves half of one plane on each side, and a face that ends in a whole plane can have very different values.", "The cut breaks 31.1 Sc–Ga (2.82 to 2.97 Å) and 23.4 Ga–Ga (2.74 to 3.04 Å) bonds per nm², for the two new faces together.", "The slab is bare and stoichiometric. A learned potential (PET-OMat) chose its cut and starting positions, from which r²SCAN relaxed it. A reconstruction may have been missed, and no other thickness was tried.", "The remaining notes are on the crystal's structure and ground state.", "A real form can lie above another if it is made at high pressure or temperature. DFT can also misrank two forms, as r²SCAN puts rutile above anatase, and hcp Co above bcc."], "values": {"surface_energy_J_per_m2": 1.4, "work_function_eV": 4.01, "tensile_surface_stress_averaged_over_directions_N_per_m": 0.6, "outer_atoms_move_out_from_slab_middle_A": {"Ga": {"least": -0.22, "greatest": 0.03}}}, "structure": {"cell": {"a": 4.078, "b": 12.599, "c": 4.123}, "sites": [["Sc", "4i", 0, 0.3473, 0], ["Ga", "2a", 0, 0, 0], ["Ga", "2c", 0.5, 0, 0.5], ["Ga", "4j", 0, 0.1772, 0.5]], "relaxed_in": "r²SCAN", "starting_structure": "a calculated one from the Materials Project", "slab": {"atoms": 48, "thickness_A": 16.5, "surface_cell": {"a": 4.08, "b": 12.6, "gamma": 90.0}}}, "ground_state": {"method": "r²SCAN", "program": "dft", "energy_above_hull_meV_per_atom": 50, "magnetic_order": "none"}, "notes_on_the_results": {"notes": ["Another cut of this face gives 1.5 J/m², as the mean of its two sides.", "The remaining notes are on the crystal's structure and ground state.", "The crystal lies 50 meV per atom above another structure of this formula, a measured one (COD 1523235) in space group Imma."]}, "run_times": {"this_property": ["The learned potential PET-OMat, first guess at the structure, which DFT may not use (6 atoms): 7 s on 4 vCPUs (Intel Xeon).", "The learned potential PET-OMat, screening and relaxations of candidate slabs, 3 runs (at most 112 atoms): from 51 s (1 face) to 2.8 min (13 faces) on 16 vCPUs, summing to 4.5 min.", "r²SCAN relaxation in a fixed cell, 5 runs (cell with vacuum): from 15 s (18 atoms, 81 k-points, 4 steps) to 1.9 min (48 atoms, 27 k-points, 6 steps) on 16 vCPUs, summing to 5.0 min.", "r²SCAN single point, 10 runs: from 7 s (6 atoms, 2,142 k-points) to 78 s (24 atoms, 126 k-points, cell with vacuum) on 16 vCPUs, summing to 5.7 min.", "Together these used 4.1 vCPU-hours.", "These runs were for 5 cuts of its faces together."]}}